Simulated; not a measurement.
{"formula": "Hf3InC2", "space_group": "P6_3/mmc", "property": "Bader charges", "method": {"name": "r²SCAN, with Bader's analysis of the density", "program": "our DFT code", "known_error": "In our tests on over 100 crystals, our DFT code's and VASP's mean charges of an element differed by 0.01 e in the median, and by about 0.3 e at most, in perchlorates, where our DFT code's match a calculation with all the electrons."}, "notes": ["Sites are numbered by element in the order of the structure's list, and are given only where an element's atoms differ by 0.05 e or more.", "A Bader charge is not an oxidation state: in a salt it's usually smaller, and in an alloy it also counts how the atoms share the space.", "Our own script averages the atoms' charges, and gives any maximum of the density on a bond between two like atoms of a non-metal or metalloid to those atoms.", "Electrons between the atoms, as in an electride, count as an atom's unless the density has a maximum there.", "The values leave out spin–orbit coupling."], "values": {"mean_charges_e": {"Hf": 1.78, "In": -0.94, "C": -2.2}, "charges_of_unlike_sites_e": {"Hf1": 1.97, "Hf2": 1.69}, "mean_basin_volumes_Å3": {"Hf": 13.1, "In": 27.8, "C": 14.1}}, "structure": {"cell": {"a": 3.313, "c": 20.076}, "sites": [["Hf", "2a", 0, 0, 0], ["Hf", "4f", "1/3", "2/3", 0.1261], ["In", "2b", 0, 0, 0.25], ["C", "4f", "1/3", "2/3", 0.5691]], "relaxed_in": "r²SCAN", "starting_structure": "a calculated one from the Alexandria database"}, "ground_state": {"method": "r²SCAN", "program": "our DFT code", "energy_above_hull_meV_per_atom": 0, "magnetic_order": "none"}, "run_times": {"this_property": ["Our DFT code, r²SCAN single point with Bader charges (12 atoms, 675 k-points): 27 s on 4 vCPUs (AMD EPYC)."]}}